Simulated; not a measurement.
{"formula": "Ca2Al2O5", "space_group": "Fmmm", "property": "point defect", "of": {"defect": "Mn on Al's site", "site_is_one_of": [["Al", "8d", 0.25, 0, 0.25], ["Al", "8g", 0.3232, 0, 0]]}, "method": {"name": "r²SCAN supercell at one k-point, searched from several starting structures in PBEsol, corrected for its size, and set against HSE06's band edges", "program": "VASP 6.6.1, with our DFT code for the band edges and the permittivity, and pydefect 0.10.1 for the correction", "known_error": "Twenty-nine levels of Ti to Cu, nearly all in tetrahedral semiconductors, were 0.2 eV from measured ones on average, but both in gaps of over 3.5 eV were 0.8 too high; formation energies were 0.5 eV off for Schottky and Frenkel pairs, nearly all in halides, and a like calculation of neutral oxygen vacancies was 0.8 eV off."}, "notes": ["Charges from +4 to −4 were calculated, in a supercell of 90 atoms whose images lie 11.0 Å apart. There, at one mean-value k-point, away from Γ, VASP relaxed 57 defect structures with PBEsol, and then, with r²SCAN, the best at each charge that the defect held. A relaxation stops, often at its first step in the second functional, once it is predicted to gain under 4 meV more in the first or 8 meV in the second, and that gain is counted. One that runs out of steps may have up to 50 meV left. The size correction (after Kumagai and Oba) uses a static permittivity of 9.8 to 11.7 by axis.", "Only the nearest neighbours are listed, so longer bonds may be left out.", "The remaining notes are on the crystal's structure and ground state.", "The crystal lies 28 meV per atom above another structure of this formula, a measured one (COD 9002389) in space group Ima2.", "The gap in r²SCAN is typically 20 to 30% too narrow, by our tests."], "caution": "Some of these results are doubtful; see the notes after them.", "values": {"stable_charges": null, "transition_levels": null, "formation_energy_with_fermi_level_at_valence_band_top_eV": null, "formation_energy_with_fermi_level_in_mid_gap_eV": null}, "structure": {"cell": {"a": 7.439, "b": 7.616, "c": 14.447}, "sites": [["Ca", "16m", 0, 0.227, 0.1437], ["Al", "8d", 0.25, 0, 0.25], ["Al", "8g", 0.3232, 0, 0], ["O", "8f", 0.25, 0.25, 0.25], ["O", "8h", 0, 0.3356, 0], ["O", "8i", 0, 0, 0.2619], ["O", "16n", 0.2185, 0, 0.1082]], "relaxed_in": "r²SCAN", "starting_structure": "a calculated one from the Alexandria database"}, "ground_state": {"method": "r²SCAN", "program": "our DFT code", "energy_above_hull_meV_per_atom": 28, "magnetic_order": "none"}, "notes_on_the_results": {"notes": ["The band edges are HSE06's, by our DFT code, 5.2 eV apart. Aligned by the mean electrostatic potential, HSE06's valence-band top lies 0.80 eV below r²SCAN's, and its conduction-band bottom 0.19 eV above r²SCAN's, whose gap is 4.16 eV with the supercell's settings. Unless it is said below, a deep level stays put while those edges move, so its depth changes by that edge's shift.", "The defect's levels aren't settled, since at a charge of +2 a run didn't finish or didn't settle.", "The study goes on without counting those runs of the defect, so none of the numbers below is settled. As the Fermi level rises through the gap, the defect's charge goes from +2 to +1, then 0, then −1, then −2, then −4. (+2/+1) lies 0.70 eV above the valence-band top and 4.46 eV below the conduction-band bottom. (+1/0) lies 1.35 eV above the valence-band top and 3.80 eV below the conduction-band bottom. (0/−1) lies 2.62 eV above the valence-band top and 2.53 eV below the conduction-band bottom. (−1/−2) lies 4.06 eV above the valence-band top and 1.10 eV below the conduction-band bottom. (−2/−4) lies 5.15 eV above the valence-band top and 0.01 eV below the conduction-band bottom. It takes more than one electron at once (negative U), and there the charge −3 lies 0.50 eV higher.", "At a charge of +2, with two unpaired electrons and 91% of the atoms' spin on one Mn, it has 4 O at 1.65 to 1.76 Å, where Al had 4 O at 1.75 to 1.82 Å. At a charge of +1, with three unpaired electrons and 92% of the atoms' spin on one Mn, it has 4 O at 1.77 to 1.81 Å, where Al had 4 O at 1.75 to 1.82 Å. At a charge of 0, with four unpaired electrons and 93% of the atoms' spin on one Mn, it has 4 O at 1.82 to 2.01 Å, where Al had 4 O at 1.75 to 1.82 Å. At a charge of −1, with five unpaired electrons and 94% of the atoms' spin on one Mn, it has 3 O at 1.87 to 2.03 Å, where Al had 4 O at 1.75 to 1.82 Å (of which 1 O is now 3.28 Å away), and lies 0.4 Å off the site, and one O atom has moved 1.1 Å away from the defect's site. At a charge of −2, with four unpaired electrons and 94% of the atoms' spin on one Mn, it has 3 O at 1.88 to 2.10 Å, where Al had 4 O at 1.75 to 1.82 Å (of which 1 O is now 3.40 Å away), and lies 0.5 Å off the site, and one O atom has moved 1.3 Å away from the defect's site.", "Formation energy, not settled: 0.61 eV with the Fermi level in mid-gap (−1.44 eV at the valence-band top and −3.03 eV at the conduction-band bottom), under the conditions of growth that favour the defect most, with chemical potentials, counted from the elements at 0 K, of −1.96 eV for Mn and −4.87 eV for Al, in equilibrium with solid CaO from the Materials Project, solid Ca₅Al₆O₁₄ from the Materials Project and solid Ca₂MnAlO₅ from the Materials Project. Where the energy is below zero, the defect would form until it had moved the Fermi level. These energies put the crystal 26 meV per atom above its competing phases of other formulas, which is within the functional's error, so it is taken as level with them, which narrows the chemical potentials' range or fixes them.", "At a charge of −1 the defect can capture a hole from the valence-band top, which frees 2.62 eV. Its luminescence isn't settled, since its levels aren't, so these numbers are only for information. The atoms then move, by 6.1 amu^½ Å in mass-weighted distance, and give 1.67 eV to phonons, so the emission peaks at 0.96 eV. Of that relaxation, 0.41 eV is the correction for the cell's size, mostly for the ions' polarisation beyond it. The motion and its forces are only those within the cell. By the forces that set off that motion, the phonons' mean energy is 53 meV, and so the Huang–Rhys factor is 31. That makes the band 0.70 eV wide at half its height in the cold, and 0.80 eV at 300 K. The two states' parabolas cross 0.14 eV up, which is the classical barrier to capture without light. Any error in HSE06's gap passes into these energies.", "At a charge of +2 and −4 at least one starting structure didn't settle, or rearranged the whole cell, and is left out. It didn't settle on every site, so a lower one may have been missed. Where Mn has a partly filled d or f shell, its levels are less sure, since r²SCAN misplaces such a shell. That near the conduction-band bottom, and at so high a charge, (−2/−4) may not lie in the gap at all, given the error of the correction for the cell's size."]}, "run_times": {"this_property": ["Our DFT code, r²SCAN single point (18 atoms, 45 k-points): 8 s on 4 vCPUs (AMD EPYC).", "Our DFT code, HSE06 single point (18 atoms, 32 k-points): 25 s on 16 vCPUs (AMD EPYC).", "Our DFT code, r²SCAN single point with band energies (18 atoms, 96 k-points, bands at 4 k-points): 15 s on 4 vCPUs (AMD EPYC).", "Our DFT code, r²SCAN DFPT Γ-point phonons, permittivity and Born charges with their ground state (18 atoms, 45 k-points, further k-points of its own for the field's response): 24 s on 16 vCPUs (AMD EPYC).", "pydefect, finite-size charge corrections, 54 runs: 2 to 4 s each on 4 vCPUs, summing to 2.1 min.", "Its runs, timed or not, include those on the perfect crystal, and any on an element, but not those behind its hull of competing phases."]}}